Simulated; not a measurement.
{"step": "AlH(CH3)2Cl* + Ti(CH3)Cl2* → Ti(CH3)2Cl2* + AlH(CH3)Cl*", "face": "γ-TiAl(110)", "about": "Part of a network of reactions for the thermal atomic layer deposition of TiAl on itself. The slab was cut from the crystal at rev-vdW-DF2's lattice (a = 2.808, c = 4.064 Å), and is 8.4 Å thick, with its lowest 57% of atoms held and Al outermost. Its indices are those of the usual four-atom cell, whose a is √2 times that one. In rev-vdW-DF2 it had the lowest surface energy, by only 1 to 3%, of 8 endings of 5 low-index faces that aren't polar, each in its smallest cell, at chemical potentials midway between those of the film's equilibria with its two neighbouring solids. In rev-vdW-DF2's tests of this slab with Cl, CO and an adatom, a finer k-mesh than the energies' moved an energy of adsorption by up to 0.02 eV (1.3%), a wider cell (where the site was the same) by 0.02 eV (1.4%), and more held layers by 0.09 eV (6.0%), where the percentages are of those energies' mean size. The film is taken to be this form of the crystal, though it may grow in another, or be amorphous. The clean slab has no moment in rev-vdW-DF2, but r²SCAN+rVV10 has a magnetic state that is 5 meV an atom lower, which isn't used.", "method": "Plane-wave PAW DFT in our DFT code. rev-vdW-DF2 made the structures and vibrations, from starts that learned potentials proposed, and r²SCAN+rVV10, optB88-vdW and RPBE are single points on those structures. optB88-vdW is close kin to rev-vdW-DF2, so their agreement shows little, and RPBE has no dispersion, so it binds large fragments too weakly. A star marks what is adsorbed. Each fragment is alone in its cell on a clean face, where a film that grows is crowded and rough. Energies are electronic, with no zero-point energy unless they say so. The slab is Al48Ti36, with its lowest 48 atoms held, in a cell of 1.37 nm² by 25 Å, with a dipole correction. Its k-mesh is 2×2 shifted for structures and 3×3 for energies, which are extrapolated from a Gaussian smearing of 0.2 eV. Each energy had a search for lower electronic states. rev-vdW-DF2's also tested for a magnet, and the other methods have spin only where it found one. Wavenumbers are with the slab held still, so by the reduced mass the stretch of a bond to one of its atoms is too low, by up to about half where that atom is much the lighter. Reactants and products are each at their lowest found, and apart, from runs that aren't among those timed here. Atoms count as bonded within 1.22 times the sum of their covalent radii plus 0.1 Å, and hollows of different stacking aren't told apart.", "search": "The learned potential PET-MAD began 54 scans and 120 guesses with the bonds half made, and refined the lowest, which it also tried at 72 other places. Another learned potential climbed from 32 copies of the lowest tops. A second search began from a low pose of AlH(CH3)2Cl* that DFT had relaxed. DFT tried 2 of the lowest paths, and a lower one may exist. Moves between sites and conformers are taken to be faster than the step. One calculator jumped between all these structures, which is the likely cause of any warning on its trajectory's energy. This is a second and harder search, whose top is given in place of the first one's.", "known_errors": ["Against 15 barriers of small molecules on Ru, Rh, Ir and NiAl, derived from measurements (three are those of functionals that match molecular beams, one of them RPBE), the mean absolute error was 0.41 eV (46% of the mean size) in rev-vdW-DF2, 0.50 (55%) in r²SCAN+rVV10, 0.35 (39%) in optB88-vdW and 0.16 (18%) in RPBE. On average rev-vdW-DF2 put the 7 from the gas 0.56 eV (77%) too low, the 5 splittings on the surface 0.29 eV (31%) too low and the 3 recombinations 0.28 eV (22%) too high. In rev-vdW-DF2, 29 differences between them of over 0.2 eV (0.87 on average) were 58% off, and 86% had the right sign. So rev-vdW-DF2 missed our pass mark (0.2 eV and 25%, with differences under 50% off and 85% right in sign). RPBE met it. Trends between faces are barely tested. No measured case had a halogen, a precursor or a large ligand, or was on Mo or a silicide.", "In all 26 whole reactions that were checked against tabulated enthalpies (of metal halides, carbonyls and RuO₄), all four methods put the way from the gaseous precursor to the film too far uphill, by a mean 1.6 to 1.9 eV a molecule (47% to 57% of the mean size). Their spread doesn't show this error, and how it's shared among the steps is unknown.", "A random 162 steps were searched again on PET-MAD alone, about three times as hard and from another seed. In rev-vdW-DF2 its top was over 0.1 eV lower (about 14% of a typical barrier) in 24, and that much higher in 11. Only 10 of the lower ones were converged saddles that lead to the products, and those were at most 0.5 eV lower.", "As a test of the program alone, VASP made r²SCAN+rVV10 single points on the same structures for 1099 steps of smaller fragments without spin. Its barriers differed from our DFT code's by a mean 0.004 eV (0.6% of their mean size), and by at most 0.03."], "outcome": "The top is a saddle that was converged on DFT's forces, with a negative curvature along its mode. DFT relaxations from its two sides gave the structures before and after it. Those could stop at 0.05 eV/Å, so either may be a shelf and no true minimum.", "top_above_the_reactants_eV": {"r²SCAN+rVV10": 0.55, "optB88-vdW": 0.47, "RPBE": 0.78}, "reaction_energy_eV": {"rev-vdW-DF2": -0.36, "r²SCAN+rVV10": -0.34, "optB88-vdW": -0.43, "RPBE": -0.39, "range": "0.09 eV, 24% of their mean size (0.09 eV without RPBE)", "signs": "agree"}, "rates": {"about": "By transition-state theory, at kT/h over the highest in free energy of the top and the two sides, with no tunnelling, diffusion or count of equivalent paths. Where two fragments meet, a constant is per site, and is to be multiplied by both coverages. The adsorbate's atoms vibrate harmonically on a rigid slab, with imaginary modes and those under 50 cm⁻¹ raised to that, which understates the entropy of what is loosely bound.", "°C": [200, 300, 400], "forward": {"rev-vdW-DF2_zero_point_change_to_the_top_eV": 0.04, "rev-vdW-DF2_prefactor_over_the_top_at_300_°C_per_s": "3.7e+12", "log10_rate_constant_per_s": {"rev-vdW-DF2": [6.7, 7.7, 8.4], "r²SCAN+rVV10": [6.3, 7.4, 8.1], "optB88-vdW": [7.1, 8.1, 8.7], "RPBE": [3.9, 5.4, 6.5], "range": [3.2, 2.7, 2.2], "range_without_RPBE": [0.8, 0.7, 0.6]}}, "backward": {"rev-vdW-DF2_zero_point_change_to_the_top_eV": 0.01, "rev-vdW-DF2_prefactor_over_the_top_at_300_°C_per_s": "5.5e+12", "log10_rate_constant_per_s": {"rev-vdW-DF2": [3.3, 5.0, 6.1], "r²SCAN+rVV10": [3.1, 4.8, 6.0], "optB88-vdW": [3.0, 4.7, 5.9], "RPBE": [0.2, 2.4, 4.0], "range": [3.1, 2.6, 2.1], "range_without_RPBE": [0.3, 0.3, 0.2]}}}, "in_rev-vdW-DF2": {"apart": {"AlH(CH3)2Cl*": "Al to 4 Al and 1 Ti; C to 1 Al (×2); H to 2 Ti", "Ti(CH3)Cl2*": "Ti to 4 Al and 1 Ti; C to 1 Al; Cl to 1 Al (×2)", "AlH(CH3)Cl*": "Al to 4 Al and 1 Ti; Cl to 1 Al; H to 1 Al", "Ti(CH3)2Cl2*": "Ti to 4 Al and 1 Ti; C to 1 Al (×2); Cl to 1 Al (×2)"}, "along_the_path": {"before": {"eV_against_the_top_on_the_structures_mesh": -0.5, "parting_Al1–C6_Å": 1.97, "forming_C6–Ti12_Å": 5.26, "bonded": "Al to 2 Al and 1 Ti; C to 1 Al (×2); Cl to 1 Al (×3); H to 1 Al and 1 Ti; Ti to 4 Al and 1 Ti"}, "top": {"eV_against_the_top_on_the_structures_mesh": 0.0, "parting_Al1–C6_Å": 2.28, "forming_C6–Ti12_Å": 3.06, "bonded": "Al to 3 Al and 1 Ti; C to 1 Al (×2); Cl to 1 Al (×3); H to 2 Al and 1 Ti; Ti to 4 Al and 1 Ti"}, "after": {"eV_against_the_top_on_the_structures_mesh": -0.87, "parting_Al1–C6_Å": 3.95, "forming_C6–Ti12_Å": 2.38, "bonded": "Al to 2 Al and 2 Ti; C to 1 Al (×2); Cl to 1 Al (×3); H to 1 Ti; Ti to 4 Al and 1 Ti"}}, "at_the_top": {"bonds_to_the_slab_Å": {"Al1–Al(s)": [2.81, 2.9, 3.11], "Al1–Ti(s)": [2.84], "C6–Al(s)": [2.17], "Cl10–Al(s)": [2.4], "H11–Ti(s)": [1.78], "H11–Al(s)": [1.81, 1.94], "Ti12–Al(s)": [2.67, 2.89, 2.93, 3.0], "Ti12–Ti(s)": [2.69], "C13–Al(s)": [2.17], "Cl17–Al(s)": [2.47], "Cl18–Al(s)": [2.47]}, "own_bonds_Å": {"Al1–C2": 1.98, "Al1–C6": 2.28, "Al1–Cl10": 2.42, "Al1–H11": 1.79, "Ti12–C13": 2.29, "Ti12–Cl17": 2.39, "Ti12–Cl18": 2.4}, "bader_charge_e": -2.7, "bader_charges_e": {"Al1": 1.8, "C2": -0.7, "C6": -0.86, "Cl10": -0.85, "Ti12": 1.1, "C13": -0.7, "Cl17": -0.75, "Cl18": -0.75}, "work_function_eV": {"clean": 4.29, "with_it": 4.29}, "d_band_centre_of_the_bonded_atoms_when_clean_eV": 1.13, "largest_move_of_a_slab_atom_Å": 0.23, "wavenumbers_cm-1": "103i 42 65 73 81 89 103 111 120 138 143 148 154 172 175 195 215 240 245 263 277 294 315 331 381 398 500 593 596 631 645 656 662 734 1140 1175 1205 1212 1351 1362 1387 1391 1394 1417 1594 2801 2847 2918 2921 2942 2993 3002 3011 3039", "structure_Å": "Al1 0.00 0.00 1.61; C2 1.18 0.37 3.15; H3 1.47 1.43 3.19; H4 0.67 0.12 4.09; H5 2.11 -0.22 3.10; C6 -1.76 1.26 2.31; H7 -2.86 1.28 2.51; H8 -1.53 0.52 3.10; H9 -1.33 2.21 2.64; Cl10 -1.29 -1.92 2.33; H11 -1.05 -0.38 0.21; Ti12 -4.26 2.82 1.49; C13 -5.90 4.21 2.26; H14 -7.00 4.16 2.37; H15 -5.58 5.25 2.42; H16 -5.54 3.62 3.13; Cl17 -2.72 4.40 2.40; Cl18 -5.49 1.01 2.46; Ti(s) 0.00 -0.21 -1.22; Al(s) 2.07 -1.64 -0.03; Al(s) 2.11 1.17 -0.02; Al(s) -2.05 1.29 0.16; Al(s) -2.20 -1.77 0.11; Ti(s) -4.12 2.60 -1.19; Al(s) -6.18 1.16 0.09; Al(s) -6.21 4.01 0.12; Al(s) -2.01 4.04 0.06"}}, "doubts": ["Some of these results are doubtful; see the notes after them."], "notes_on_the_results": {"doubts": ["AlH(CH3)2Cl* is 0.19 eV higher in rev-vdW-DF2 in the lowest pose found with no bond past the usual limit.", "Ti(CH3)Cl2* has a moment, but r²SCAN+rVV10 would make the whole slab a magnet. So that method ran without spin, and its energy includes rev-vdW-DF2's change with spin, of -0.01 eV.", "Ti(CH3)Cl2* has a moment in RPBE that differs from rev-vdW-DF2's by over 2 μB, so that energy may include the slab's own magnetism."]}, "run_times": ["a search for a fragment's poses with the learned potential PET-MAD (95 atoms): 3,199 s on 16 vCPUs (AMD EPYC 9755).", "a search for a step's saddles with the learned potential PET-MAD, 2 runs (102 atoms): 4,421 to 8,148 s each on 16 vCPUs (AMD EPYC 9755, Intel Xeon 6975P-C).", "rev-vdW-DF2 search for a saddle and its ends in our DFT code, with the learned potential PET-MAD choosing the steps, 2 runs (102 atoms): 1,431 to 2,268 s each on 16 vCPUs (Intel Xeon 6975P-C).", "rev-vdW-DF2 relaxation of a slab in our DFT code (84 atoms): 24 s on 16 vCPUs (AMD EPYC).", "rev-vdW-DF2 single point on a slab in our DFT code, with a search for lower electronic states, 3 runs (84 to 102 atoms): 22 to 423 s each on 16 vCPUs (AMD EPYC, Intel Xeon 6975P-C).", "r²SCAN+rVV10 single point on a slab in our DFT code, with a search for lower electronic states, 2 runs (84 to 102 atoms): 85 to 290 s each on 16 vCPUs (AMD EPYC, AMD EPYC 9755).", "optB88-vdW single point on a slab in our DFT code, with a search for lower electronic states, 2 runs (84 to 102 atoms): 35 to 114 s each on 16 vCPUs (AMD EPYC, AMD EPYC 9755).", "RPBE single point on a slab in our DFT code, with a search for lower electronic states, 2 runs (84 to 102 atoms): 26 to 65 s each on 16 vCPUs (AMD EPYC, Intel Xeon 6975P-C).", "searches for saddles and their ends with a learned potential, and not DFT (102 atoms): 11 s on one shared H100.", "rev-vdW-DF2 force constants of an adsorbate by finite differences in our DFT code, 3 runs (102 atoms): 846 to 1,151 s each on 16 vCPUs (Intel Xeon 6975P-C, Intel Xeon Platinum 8375C)."]}